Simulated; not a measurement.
{"formula": "Sr2SeS", "space_group": "P4/mmm", "property": "electric field gradients and quadrupole couplings", "method": {"name": "r²SCAN+rVV10", "program": "dft", "known_error": "In our tests on 74 crystals, 83 quadrupole couplings of various elements lay typically 10% from the measured ones, and within 25% four times in five, though small ones can be far off."}, "notes": ["The gradients are for atoms at rest. Vzz is the tensor's principal value of largest size. A coupling is the size of eQVzz/h, for the isotope's tabulated quadrupole moment Q (Stone, IAEA, INDC(NDS)-0833, 2021). A site's number counts its element's sites in the structure's order.", "The remaining notes are on the crystal's structure and ground state.", "The gap in r²SCAN+rVV10 is typically 20 to 30% too narrow, by our tests."], "caution": "The crystal's structure or ground state is in some doubt; see the notes after the results.", "structure": {"cell": {"a": 4.337, "c": 6.133}, "sites": [["Sr", "1a", 0, 0, 0], ["Sr", "1d", 0.5, 0.5, 0.5], ["Se", "1b", 0, 0, 0.5], ["S", "1c", 0.5, 0.5, 0]], "relaxed_in": "r²SCAN+rVV10", "starting_structure": "a calculated one from the Open Quantum Materials Database"}, "values": {"sites": {"Sr1": {"Vzz_1e21_V_per_m2": -0.71, "asymmetry": 0.0, "isotope": "87Sr", "quadrupole_coupling_size_MHz": 5.26, "highest_NQR_line_MHz": 0.876}, "Sr2": {"Vzz_1e21_V_per_m2": 0.7, "asymmetry": 0.0, "isotope": "87Sr", "quadrupole_coupling_size_MHz": 5.16, "highest_NQR_line_MHz": 0.86}, "Se": {"Vzz_1e21_V_per_m2": 0.0}, "S": {"Vzz_1e21_V_per_m2": -0.009, "asymmetry": 0.0, "Vzz_axis": "along c (towards a neighbouring Sr)", "isotope": "33S", "quadrupole_coupling_size_MHz": 0.015, "highest_NQR_line_MHz": 0.007}}}, "ground_state": {"method": "r²SCAN+rVV10", "program": "dft", "energy_above_hull_meV_per_atom": 14, "magnetic_order": "none"}, "notes_on_the_results": {"notes": ["By Löwdin's projections, S's p orbital along the axis of Vzz holds 1.62 electrons, and the two across it 1.62 each on average. These counts move charge from anions to cations, so they compare only between sites with like neighbours, and to about 0.03 electron. In our tests an imbalance of under 0.2 electron followed the gradient poorly.", "At Se, Vzz is under 0.005 in size, and is counted as zero.", "The remaining notes are on the crystal's structure and ground state.", "Another structure of this formula, one from the Materials Project in space group R-3m, lies 8 meV per atom below the crystal."]}, "run_times": {"this_property": ["r²SCAN+rVV10 single point with electric field gradients (4 atoms, 360 k-points): 6 s on 4 vCPUs (AMD EPYC).", "r²SCAN+rVV10 single point (4 atoms, 360 k-points): 7 s on 4 vCPUs (AMD EPYC).", "Together these used 52 vCPU-seconds."]}}